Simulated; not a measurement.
{"formula": "RbK2NaCl4", "space_group": "Cmcm", "property": "effective masses", "method": {"name": "r²SCAN+rVV10 without spin–orbit coupling or phonons, as the bare bands' conductivity masses, averaged over each edge's carriers at 300 K", "program": "The DFT code and BoltzTraP2 26.3.1", "known_error": "We have no test on bands as narrow as its holes', whose masses depend strongly on the functional, and whose real carriers often hop as small polarons, while in our tests the electrons' masses of 12 semiconductors were 8% off HSE06's."}, "notes": ["A carrier's mass is the harmonic mean over directions.", "The distance to the next band is the least at one k-point, among the states within 0.1 eV of the edge.", "Values are capped at 50 mₑ. A heavier mass is only rough, and the interpolation's noise can make it far too light.", "Coordinates of k are in the reciprocal axes of the conventional cell.", "The remaining notes are on the crystal's structure and ground state.", "The gap of a halide in r²SCAN+rVV10 is typically 25 to 35% too narrow, by our tests."], "values": {"electron_mass_mₑ": 0.46, "electron_density_of_states_mass_mₑ": 0.46, "effective_density_of_conduction_states_at_300_K_per_cm3": 7.7e+18, "conduction_bottom_at": "Γ", "distance_to_the_next_conduction_band_eV": 0.61, "hole_mass_mₑ": 14, "hole_masses_by_direction_mₑ": {"along c": 7.0, "along a": 19, "along b": "over 50"}, "hole_density_of_states_mass_mₑ": 14, "effective_density_of_valence_states_at_300_K_per_cm3": 1.3e+21, "valence_top_at": "zone-boundary point k = (0, 1, 0)", "distance_to_the_next_valence_band_eV": 0.0}, "structure": {"cell": {"a": 4.463, "b": 14.819, "c": 14.935}, "sites": [["Rb", "4c", 0, 0.1249, 0.25], ["K", "8f", 0, 0.3698, 0.0471], ["Na", "4c", 0, 0.8619, 0.25], ["Cl", "4a", 0, 0, 0], ["Cl", "4c", 0, 0.4555, 0.25], ["Cl", "8f", 0, 0.2599, 0.6239]], "relaxed_in": "r²SCAN+rVV10", "starting_structure": "a calculated one from the Alexandria database"}, "ground_state": {"method": "r²SCAN+rVV10", "program": "dft", "energy_above_hull_meV_per_atom": 60, "magnetic_order": "none"}, "notes_on_the_results": {"notes": ["The valence band comes within 0.02 eV of its top at Γ too.", "Holes, whose edge lies at the zone-boundary point k = (0, 1, 0): 6.98 mₑ along c, 18.7 along a and 69 along b, with a harmonic mean of 14.2. Their band comes within 0.02 eV of that edge at Γ, where the gap counts as direct. Their density-of-states mass, with all bands and valleys, is 14.1 mₑ. At the edge's own wavevector, the next band lies 0.09 eV lower. Among the states within 0.1 eV of the edge, that vertical distance falls to zero."]}, "run_times": {"this_property": ["r²SCAN+rVV10 single point with band energies, 6 runs (16 atoms, 24 k-points): from 8 s (bands at 30 k-points) to 38 s (bands at 320 k-points) on 16 vCPUs, summing to 1.8 min.", "r²SCAN+rVV10 single point with band energies (16 atoms, 24 k-points, bands at 1 k-point): 18 s on 4 vCPUs (Intel Xeon).", "BoltzTraP2, band interpolation and Boltzmann transport (16 atoms, 12 bands, 290 irreducible k-points): 9 s on 4 vCPUs (AMD EPYC).", "Together these used 31 vCPU-minutes."]}}